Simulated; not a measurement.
{"film": "amorphous Ga–Zn oxide (Ga:Zn = 2:1)", "defect": "none", "method": "Plane-wave PAW DFT in VASP 6.6.1, with the potentials In_d, Ga_d_GW, Zn, O and H, at 450 eV, in a periodic amorphous cell of about 72 metal atoms, made self-consistent at the one k-point (¼, ¼, ¼). Each run begins with a rough one in PBEsol, which in a charged cell gives a BRMIX warning, as it starts from neutral atoms. Every run is a single point at a structure that r²SCAN relaxed in our DFT code, in a cell that a learned potential had quenched. The O K edge is the absorption of X-rays by one O's 1s electron, in the dipole approximation, as the mean of three polarisations. The cell is made self-consistent, without spin, with a whole 1s electron or half of one taken from that O and from the cell, in the meta-GGA r²SCAN or LAK. With that density held, the empty levels are found at four special k-points. A line's energy is its level, plus the cost in total energy of the whole hole in the same functional, plus one constant for each method, which puts crystalline ZnO's highest peak at 537.6 eV, the median of seven published spectra, which span 1.1 eV. Lines are Gaussians, 1 eV wide at half height, and there are no vibrations or excitations of a second electron. Everything is for 528 to 548 eV. The edge is where the cross-section first reaches 0.25 Mb, the mean energy is weighted by it, and a peak is a maximum that stands out by 3% of the highest. An initial-state shift is the depth of r²SCAN's 1s level with no hole, less the mean in the perfect cell. The O were drawn at random. In, Ga and Zn count as bonded to O within 2.65, 2.35 and 2.5 Å, and to H within 2.45, 2.2 and 2.25, and H to O within 1.3.", "film's_making": "The film is modelled by 8 cubic, periodic and stoichiometric cells of 168 atoms, with no surface and no hydrogen of their own. A learned potential cooled each from a melt, at 10 K/ps from 1,900 to 700 K, at no pressure. r²SCAN relaxed the cells to zero pressure, though a cube keeps a shear stress of about 1 GPa, and aged them: it put a vacancy (neutral, and +2) or a proton at each O, or a hydride beside each metal atom, relaxed, undid that and relaxed again, and kept any form that was over 0.04 eV lower with no O–O or metal–metal bond. A wider search can still find lower ones. A sputtered or ALD film isn't made so, and its structure may differ.", "known_errors": "At three sites in r²SCAN with a whole hole, a 3×3×3 mesh in place of the four k-points changed the cross-section by 1% on average, and moved the edge and peaks by at most 0.1 eV, though a faint peak can come or go. No larger cell was tried, and no second code has repeated a spectrum.", "lab_check": "Six measured peaks of crystalline β-Ga₂O₃, In₂O₃ and Mg(OH)₂ were compared with our nearest ones. On the scale that we had fixed beforehand, from the highest peaks of ZnO and MgO, r²SCAN's with a whole hole were 1.0 eV off on average, or 30% of the peaks' spacing, which misses our bar of 15%. That matched different peaks of MgO, so after seeing the spectra we set the scale here on ZnO alone. On it the miss is 0.5 eV (15%) with a whole hole in either functional, which is no fresh test. Half a hole does as well on the oxides, but gives no separate first peak in the hydroxide. The heights weren't checked, and we found no measured spectrum of a film like these or of a defect.", "series": "O K edges: perfect cells of amorphous Ga–Zn oxide (Ga:Zn = 2:1)", "cell": {"name": "cell 8", "atoms": "Ga48 Zn24 O96", "side_Å": 12.94, "film's_density_g/cm³": 5.08}, "atoms": [{"O": "atom 149", "neighbours_(and_how_many_O_each_metal_has)": "Zn at 1.87 Å (4 O), Ga at 1.88 Å (5 O), Zn at 1.95 Å (4 O)", "initial-state_shift_in_r²SCAN_eV": -0.59, "cross-section_in_Mb_at_every_0.5_eV_from_528_eV": {"r²SCAN, whole hole": "0.00 0.00 0.00 0.00 0.00 0.00 0.02 0.08 0.26 0.51 0.71 0.83 0.95 1.08 1.16 1.01 0.72 0.57 0.52 0.49 0.48 0.50 0.51 0.47 0.46 0.51 0.57 0.59 0.63 0.63 0.60 0.55 0.50 0.50 0.50 0.43 0.37 0.36 0.39 0.38 0.34"}, "peaks_in_eV_(and_Mb)": {"r²SCAN, whole hole": "535.0 (1.16), 542.3 (0.64), 547.2 (0.39)", "r²SCAN, half a hole": "535.1 (1.29), 542.5 (0.74), 546.7 (0.51)", "LAK, whole hole": "534.9 (1.14), 542.3 (0.62), 547.1 (0.39)"}, "edge_eV": {"r²SCAN, whole hole": 531.99, "r²SCAN, half a hole": 531.92, "LAK, whole hole": 531.87}, "mean_energy_eV": {"r²SCAN, whole hole": 538.94, "r²SCAN, half a hole": 539.27, "LAK, whole hole": 538.83}}, {"O": "atom 79", "neighbours_(and_how_many_O_each_metal_has)": "Ga at 1.83 Å (4 O), Ga at 1.85 Å (4 O), Zn at 1.96 Å (4 O)", "initial-state_shift_in_r²SCAN_eV": 0.1, "cross-section_in_Mb_at_every_0.5_eV_from_528_eV": {"r²SCAN, whole hole": "0.00 0.00 0.00 0.00 0.00 0.00 0.00 0.03 0.11 0.25 0.49 0.70 0.81 0.93 1.04 0.99 0.91 0.90 0.85 0.82 0.81 0.76 0.67 0.58 0.56 0.56 0.54 0.51 0.49 0.47 0.46 0.45 0.41 0.38 0.33 0.31 0.32 0.34 0.34 0.33 0.34"}, "peaks_in_eV_(and_Mb)": {"r²SCAN, whole hole": "535.1 (1.05)", "r²SCAN, half a hole": "536.0 (1.06), 538.0 (1.02)", "LAK, whole hole": "535.0 (1.07)"}, "edge_eV": {"r²SCAN, whole hole": 532.5, "r²SCAN, half a hole": 532.52, "LAK, whole hole": 532.4}, "mean_energy_eV": {"r²SCAN, whole hole": 538.82, "r²SCAN, half a hole": 539.27, "LAK, whole hole": 538.76}}, {"O": "atom 118", "neighbours_(and_how_many_O_each_metal_has)": "Ga at 1.85 Å (4 O), Ga at 1.86 Å (4 O), Zn at 1.99 Å (4 O)", "initial-state_shift_in_r²SCAN_eV": 0.15, "cross-section_in_Mb_at_every_0.5_eV_from_528_eV": {"r²SCAN, whole hole": "0.00 0.00 0.00 0.00 0.00 0.00 0.00 0.02 0.09 0.29 0.63 1.00 1.22 1.19 1.10 1.05 0.91 0.67 0.55 0.51 0.53 0.56 0.52 0.53 0.60 0.61 0.59 0.57 0.49 0.42 0.40 0.39 0.37 0.34 0.33 0.34 0.34 0.37 0.39 0.38 0.40"}, "peaks_in_eV_(and_Mb)": {"r²SCAN, whole hole": "534.1 (1.23), 538.4 (0.56), 540.3 (0.62)", "r²SCAN, half a hole": "535.1 (1.34), 540.1 (0.75)", "LAK, whole hole": "534.0 (1.24), 540.2 (0.59)"}, "edge_eV": {"r²SCAN, whole hole": 532.44, "r²SCAN, half a hole": 532.64, "LAK, whole hole": 532.33}, "mean_energy_eV": {"r²SCAN, whole hole": 538.65, "r²SCAN, half a hole": 539.03, "LAK, whole hole": 538.56}}, {"O": "atom 76", "neighbours_(and_how_many_O_each_metal_has)": "Ga at 1.79 Å (4 O), Ga at 1.88 Å (4 O), Zn at 1.94 Å (4 O)", "initial-state_shift_in_r²SCAN_eV": -0.11, "cross-section_in_Mb_at_every_0.5_eV_from_528_eV": {"r²SCAN, whole hole": "0.00 0.00 0.00 0.00 0.00 0.00 0.01 0.04 0.12 0.22 0.34 0.46 0.65 0.87 1.04 1.26 1.43 1.27 0.98 0.80 0.71 0.68 0.68 0.71 0.65 0.50 0.42 0.39 0.38 0.37 0.35 0.37 0.40 0.38 0.35 0.32 0.32 0.30 0.30 0.31 0.31"}, "peaks_in_eV_(and_Mb)": {"r²SCAN, whole hole": "536.0 (1.43), 544.0 (0.40)", "r²SCAN, half a hole": "536.4 (1.47), 539.4 (0.99)", "LAK, whole hole": "535.8 (1.41), 544.0 (0.40)"}, "edge_eV": {"r²SCAN, whole hole": 532.64, "r²SCAN, half a hole": 532.8, "LAK, whole hole": 532.62}, "mean_energy_eV": {"r²SCAN, whole hole": 538.66, "r²SCAN, half a hole": 539.18, "LAK, whole hole": 538.59}}, {"O": "atom 115", "neighbours_(and_how_many_O_each_metal_has)": "Ga at 1.87 Å (4 O), Ga at 1.89 Å (4 O), Zn at 1.99 Å (4 O)", "initial-state_shift_in_r²SCAN_eV": 0.33, "cross-section_in_Mb_at_every_0.5_eV_from_528_eV": {"r²SCAN, whole hole": "0.00 0.00 0.00 0.00 0.00 0.00 0.00 0.01 0.05 0.16 0.44 0.90 1.30 1.35 1.15 0.98 0.90 0.83 0.76 0.72 0.69 0.68 0.64 0.61 0.54 0.52 0.57 0.54 0.45 0.38 0.31 0.30 0.33 0.33 0.32 0.31 0.31 0.31 0.33 0.34 0.38"}, "peaks_in_eV_(and_Mb)": {"r²SCAN, whole hole": "534.3 (1.37), 541.1 (0.57)", "r²SCAN, half a hole": "534.6 (1.17), 535.8 (1.14), 537.8 (1.00), 540.9 (0.76)", "LAK, whole hole": "534.1 (1.30), 541.1 (0.54)"}, "edge_eV": {"r²SCAN, whole hole": 532.71, "r²SCAN, half a hole": 532.7, "LAK, whole hole": 532.57}, "mean_energy_eV": {"r²SCAN, whole hole": 538.5, "r²SCAN, half a hole": 538.93, "LAK, whole hole": 538.45}}, {"O": "atom 96", "neighbours_(and_how_many_O_each_metal_has)": "Ga at 1.86 Å (4 O), Ga at 1.89 Å (4 O), Ga at 1.90 Å (4 O)", "initial-state_shift_in_r²SCAN_eV": 0.42, "cross-section_in_Mb_at_every_0.5_eV_from_528_eV": {"r²SCAN, whole hole": "0.00 0.00 0.00 0.00 0.00 0.00 0.00 0.00 0.03 0.08 0.19 0.43 0.74 1.00 1.01 0.79 0.83 1.00 1.07 1.20 1.32 1.32 1.11 0.77 0.53 0.45 0.44 0.39 0.36 0.36 0.34 0.31 0.30 0.31 0.34 0.38 0.40 0.41 0.41 0.37 0.33"}, "peaks_in_eV_(and_Mb)": {"r²SCAN, whole hole": "534.7 (1.06), 538.2 (1.34), 546.7 (0.41)", "r²SCAN, half a hole": "534.7 (0.79), 538.8 (1.78), 546.5 (0.49)", "LAK, whole hole": "534.7 (1.03), 538.1 (1.25), 546.2 (0.40)"}, "edge_eV": {"r²SCAN, whole hole": 533.15, "r²SCAN, half a hole": 533.18, "LAK, whole hole": 533.09}, "mean_energy_eV": {"r²SCAN, whole hole": 539.0, "r²SCAN, half a hole": 539.55, "LAK, whole hole": 538.99}}, {"O": "atom 84", "neighbours_(and_how_many_O_each_metal_has)": "Ga at 1.81 Å (4 O), Ga at 1.84 Å (5 O), Zn at 2.06 Å (4 O)", "initial-state_shift_in_r²SCAN_eV": -0.14, "cross-section_in_Mb_at_every_0.5_eV_from_528_eV": {"r²SCAN, whole hole": "0.00 0.00 0.00 0.00 0.00 0.00 0.01 0.04 0.10 0.20 0.37 0.58 0.74 0.87 1.07 1.12 1.07 1.13 1.13 0.99 0.86 0.77 0.70 0.60 0.52 0.46 0.44 0.41 0.38 0.37 0.37 0.37 0.37 0.34 0.33 0.33 0.34 0.36 0.35 0.36 0.40"}, "peaks_in_eV_(and_Mb)": {"r²SCAN, whole hole": "535.3 (1.13), 536.7 (1.15)", "r²SCAN, half a hole": "536.6 (1.25)", "LAK, whole hole": "535.2 (1.12), 536.7 (1.07)"}, "edge_eV": {"r²SCAN, whole hole": 532.67, "r²SCAN, half a hole": 532.74, "LAK, whole hole": 532.61}, "mean_energy_eV": {"r²SCAN, whole hole": 538.74, "r²SCAN, half a hole": 539.23, "LAK, whole hole": 538.7}}, {"O": "atom 104", "neighbours_(and_how_many_O_each_metal_has)": "Ga at 1.86 Å (4 O), Ga at 1.87 Å (4 O), Ga at 1.88 Å (4 O)", "initial-state_shift_in_r²SCAN_eV": 0.62, "cross-section_in_Mb_at_every_0.5_eV_from_528_eV": {"r²SCAN, whole hole": "0.00 0.00 0.00 0.00 0.00 0.00 0.00 0.00 0.00 0.02 0.09 0.26 0.55 0.92 1.12 1.20 1.21 1.15 1.12 1.15 1.17 1.08 0.91 0.78 0.65 0.49 0.37 0.36 0.40 0.42 0.38 0.33 0.32 0.31 0.28 0.29 0.31 0.31 0.32 0.32 0.32"}, "peaks_in_eV_(and_Mb)": {"r²SCAN, whole hole": "535.8 (1.22), 537.9 (1.17), 542.4 (0.42)", "r²SCAN, half a hole": "538.2 (1.49)", "LAK, whole hole": "536.6 (1.15), 542.4 (0.41)"}, "edge_eV": {"r²SCAN, whole hole": 533.47, "r²SCAN, half a hole": 533.59, "LAK, whole hole": 533.36}, "mean_energy_eV": {"r²SCAN, whole hole": 538.87, "r²SCAN, half a hole": 539.45, "LAK, whole hole": 538.82}}], "mean_spectrum_of_those_atoms": {"cross-section_in_Mb_at_every_0.5_eV_from_528_eV": {"r²SCAN, whole hole": "0.00 0.00 0.00 0.00 0.00 0.00 0.00 0.03 0.09 0.21 0.41 0.65 0.87 1.03 1.09 1.05 1.00 0.94 0.87 0.84 0.82 0.79 0.72 0.63 0.56 0.51 0.49 0.47 0.45 0.43 0.40 0.39 0.38 0.36 0.35 0.34 0.34 0.34 0.35 0.35 0.35", "r²SCAN, half a hole": "0.00 0.00 0.00 0.00 0.00 0.00 0.01 0.04 0.11 0.20 0.32 0.47 0.66 0.85 0.97 1.04 1.07 1.04 1.00 0.99 1.03 1.04 0.98 0.89 0.79 0.71 0.66 0.63 0.59 0.55 0.51 0.50 0.47 0.44 0.42 0.41 0.40 0.41 0.40 0.39 0.40", "LAK, whole hole": "0.00 0.00 0.00 0.00 0.00 0.00 0.01 0.04 0.11 0.25 0.45 0.69 0.89 1.02 1.06 1.02 0.96 0.89 0.84 0.80 0.78 0.74 0.67 0.59 0.53 0.49 0.47 0.46 0.44 0.41 0.39 0.38 0.37 0.35 0.34 0.33 0.33 0.34 0.35 0.34 0.35"}, "peaks_in_eV_(and_Mb)": {"r²SCAN, whole hole": "535.0 (1.09)", "r²SCAN, half a hole": "536.0 (1.07), 538.3 (1.04)", "LAK, whole hole": "534.9 (1.06)"}, "edge_eV": {"r²SCAN, whole hole": 532.61, "r²SCAN, half a hole": 532.73, "LAK, whole hole": 532.51}, "mean_energy_eV": {"r²SCAN, whole hole": 538.77, "r²SCAN, half a hole": 539.24, "LAK, whole hole": 538.71}}, "run_times": ["r²SCAN ground state, with core levels and field gradients, in VASP (168 atoms): 736 s on 16 vCPUs (AMD EPYC).", "r²SCAN single point with a core hole, and its absorption at that density, in VASP, 8 runs (168 atoms): 1,514 to 2,646 s each on 16 vCPUs (AMD EPYC, Intel Xeon).", "r²SCAN single point with half a core hole, and its absorption at that density, in VASP, 8 runs (168 atoms): 1,597 to 2,355 s each on 16 vCPUs (AMD EPYC, Intel Xeon).", "LAK single point with a core hole, and its absorption at that density, in VASP, 8 runs (168 atoms): 1,637 to 2,627 s each on 16 vCPUs (AMD EPYC, Intel Xeon).", "LAK ground state, with core levels and field gradients, in VASP (168 atoms): 845 s on 16 vCPUs (AMD EPYC)."]}